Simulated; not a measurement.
{"formula": "Pb(N3)Cl", "space_group": "P2_1/m", "property": "relaxed structure and formation energy", "method": {"name": "r²SCAN", "program": "dft", "known_error": "On compounds other than oxides and halides in our tests, it missed measured formation enthalpies by 0.06 eV per atom and volumes by 1.6% on average. Its competing phases and elements may have used any of our builds. Put on one zero, their energies agreed within 0.13 meV per atom in nine of ten, but about one magnetic run in fifty ended in another state."}, "notes": ["A learned potential took the relaxation's first steps, and DFT finished it. No distortion of lower symmetry was looked for, except any that an order of spins or orbitals brings, so the crystal may be unstable against one.", "The values with spin–orbit coupling rest on a further run, with no atom moved. All the others leave it out. In our tests on four compounds of Pb, formation energies lay 0.12 eV per atom below measured enthalpies on average without the coupling, and 0.03 below with it.", "The hull is built from a list of measured and predicted phases of these elements, in the same method. Most of those were relaxed by a learned potential and then loosely by DFT, which in a few left the potential's cell as it was.", "Without spin–orbit coupling, which lowers free atoms of Tl, Pb, Bi and Po, the cohesive energy is too high.", "A label such as N1 counts that element's sites, in the structure's order.", "The formation energy is relative to fcc Pb, N₂ molecules and Cl₂ molecules.", "Our list of phases has no other structure of this formula, so none was compared.", "r²SCAN makes azides too stable beside N₂. In our tests without dispersion, 11 metal azides all came out below their measured formation enthalpies (Gray and Waddington, 1956, Proc. R. Soc. Lond. A 235, 106), by 0.5 to 1.1 eV for each N₃ group. So an azide can seem stable though the real one would release energy by giving off N₂.", "Without spin–orbit coupling, the gap in r²SCAN of a halide of Tl or Pb is typically about 10% too narrow.", "With spin–orbit coupling a gap in r²SCAN is usually too narrow, so it needn't be nearer the real one than the gap without."], "values": {"formation_energy_eV_per_atom": -0.136, "energy_above_hull_meV_per_atom": 293, "cohesive_energy_eV_per_atom": 3.83, "band_gap_eV": 3.24, "gap_is_direct": false, "least_direct_gap_eV": 3.28, "density_g_per_cm3": 5.51, "volume_Å3_per_atom": 17.17, "magnetic_order": "none", "formation_energy_with_spin_orbit_eV_per_atom": -0.068, "band_gap_with_spin_orbit_eV": 2.6, "least_direct_gap_with_spin_orbit_eV": 2.93, "dimensions_of_bonding": 3, "is_polar": false, "nearest_neighbours_Å": {"N–N": 1.16, "Pb–N": 2.75, "Pb–Cl": 2.94}, "neighbours": {"Pb": "5 N (2 at 2.75, 2 at 2.85 and 1 at 2.90 Å) and 4 Cl (1 at 2.94, 2 at 3.01 and 1 at 3.15 Å) [1 more N at 3.35 Å]", "N1": "1 N at 1.19 Å and 3 Pb (2 at 2.75 and 1 at 2.90 Å)", "N2": "2 N at 1.16 and 1.19 Å (179° apart)", "N3": "1 N at 1.16 Å and 2 Pb at 2.85 Å", "Cl": "4 Pb (1 at 2.94, 2 at 3.01 and 1 at 3.15 Å)"}, "lowest_mixture_of_other_formulas": [{"formula": "N2", "space_group": "Pa-3", "share_of_atoms": 0.6, "formation_energy_eV_per_atom": -0.016, "structure_is_from": "the Materials Project"}, {"formula": "PbCl2", "space_group": "Pnma", "share_of_atoms": 0.3, "formation_energy_eV_per_atom": -1.399, "structure_is_from": "the Materials Project"}, {"formula": "Pb", "share_of_atoms": 0.1}], "energy_above_that_mixture_meV_per_atom": 293}, "structure": {"cell": {"a": 5.416, "b": 4.248, "c": 7.599, "beta": 100.84}, "sites": [["Pb", "2e", 0.1668, 0.25, 0.2641], ["N", "2e", 0.1288, 0.25, 0.8777], ["N", "2e", 0.3435, 0.25, 0.8645], ["N", "2e", 0.5552, 0.25, 0.8555], ["Cl", "2e", 0.7384, 0.25, 0.4512]], "relaxed_in": "r²SCAN", "before_relaxation": {"source": "a calculated one from the Open Quantum Materials Database", "space_group": "P2_1/m", "cell": {"a": 5.431, "b": 4.245, "c": 7.532, "beta": 101.29}, "sites": [["Pb", "2e", 0.1612, 0.25, 0.2644], ["N", "2e", 0.1293, 0.25, 0.8795], ["N", "2e", 0.3453, 0.25, 0.8647], ["N", "2e", 0.5579, 0.25, 0.8533], ["Cl", "2e", 0.7379, 0.25, 0.4492]]}}, "notes_on_the_results": {"notes": ["Through its 5 N and 4 Cl, Pb shares faces with 2 Pb, edges with 6 Pb, and corners with 2 Pb.", "No moments survive from a start with parallel spins.", "The band gap is indirect, from a point near k = (0.5, 0.42, −0.47) to a point near k = (0, 0.14, 0.5). The least direct gap lies at a point near k = (0.5, 0.44, −0.45). Here k is in the reciprocal axes of the conventional cell."]}, "run_times": {"relaxation_and_ground_state": ["r²SCAN single point, 2 runs (10 atoms): 6 s (36 k-points) and 11 s (60 k-points, spin-polarised) on 4 vCPUs (AMD EPYC).", "r²SCAN relaxation (10 atoms, 60 k-points, 10 steps): 15 s on 4 vCPUs (AMD EPYC).", "r²SCAN relaxation (10 atoms, 240 k-points, 2 steps): 9 s on 16 vCPUs (AMD EPYC).", "r²SCAN single point with band energies, 3 runs (10 atoms, 60 k-points): from 10 s (bands at 32 k-points) to 13 s (bands at 112 k-points) on 4 vCPUs (AMD EPYC), summing to 33 s.", "r²SCAN+SOC single point with band energies, 2 runs (10 atoms, 36 k-points): 6 s (bands at 16 k-points) and 8 s (with a search for the band edges over many further k-points) on 16 vCPUs (AMD EPYC).", "Together these used 10 vCPU-minutes."]}}